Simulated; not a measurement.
{"formula": "K2Ag2PaSe4", "space_group": "C2/m", "property": "effective masses", "method": {"name": "r²SCAN+rVV10 without spin–orbit coupling or phonons, as the bare bands' conductivity masses, averaged over each edge's carriers at 300 K", "program": "The DFT code and BoltzTraP2 26.3.1"}, "notes": ["A carrier's mass is the harmonic mean over directions.", "The distance to the next band is the least at one k-point, among the states within 0.1 eV of the edge.", "The masses are averaged over magnetic domains.", "The moments are held in their order, which a real crystal may have lost at 300 K. Another order, even of nearly the same energy, can halve or double a heavy mass.", "Values are capped at 50 mₑ. A heavier mass is only rough, and the interpolation's noise can make it far too light.", "In reality an actinide's 5f bands are much changed by spin–orbit coupling and by correlation, which are left out, so the figures for any edge that is made of them are only a rough guide.", "The remaining notes are on the crystal's structure and ground state.", "Few compounds of Pa have been made, so a missing competing phase is likelier than usual.", "A partly filled 5f shell has several states in r²SCAN, and a calculation can end in one that is up to 0.1 eV per atom above the lowest, with another gap and another ranking of the magnetic orders.", "r²SCAN puts the filled 5f levels of protactinium too high and the empty ones too low, so the real gap may be much wider than r²SCAN's.", "With spin–orbit coupling a gap in r²SCAN+rVV10 is usually too narrow, so it needn't be nearer the real one than the gap without.", "r²SCAN+rVV10 can choose the wrong magnetic order, or give one to a crystal that really has none."], "caution": "Some of these results are doubtful; see the notes after them.", "structure": {"cell": {"a": 15.36, "b": 4.241, "c": 7.889, "beta": 110.69}, "sites": [["K", "4i", 0.1355, 0, 0.5724], ["Ag", "4i", 0.3164, 0, 0.0128], ["Pa", "2a", 0, 0, 0], ["Se", "4i", 0.1967, 0, 0.206], ["Se", "4i", 0.4895, 0, 0.2446]], "relaxed_in": "r²SCAN+rVV10", "starting_structure": "a calculated one from the Alexandria database"}, "values": {"electron_mass_mₑ": 4.2, "electron_masses_by_direction_mₑ": {"at 6° from c": 2.6, "along b": 3.7, "at 6° from the normal to the bc plane": 16}, "electron_density_of_states_mass_mₑ": 5.1, "effective_density_of_conduction_states_at_300_K_per_cm3": 2.8e+20, "distance_to_the_next_conduction_band_of_its_spin_eV": 0.12, "hole_mass_mₑ": "over 50", "hole_masses_by_direction_mₑ": {"at 2° from a": "over 50", "along b": "over 50", "at 2° from the normal to the ab plane": "over 50"}, "hole_density_of_states_mass_mₑ": 20, "effective_density_of_valence_states_at_300_K_per_cm3": 2.3e+21, "distance_to_the_next_valence_band_of_its_spin_eV": 0.79}, "ground_state": {"method": "r²SCAN+rVV10", "program": "dft", "energy_above_hull_meV_per_atom": 0, "magnetic_order": "antiferromagnetic"}, "notes_on_the_results": {"notes": ["Holes: 68 mₑ at 2° from a, 97 along b and 910 at 2° from the normal to the ab plane, with a harmonic mean of 110. Their density-of-states mass, with all bands and valleys, is 20.4 mₑ. At the edge's own wavevector, the next band of its spin lies 1.43 eV lower. Among the states within 0.1 eV of the edge, that vertical distance falls to about 0.79 eV.", "The gap of these bands, 0.77 eV, is well under HSE06's, 1.96, so their edges may be other states than the real ones, or have other shapes.", "The magnetic cell is twice as large as the crystal's primitive cell. That folds the bands, so the next band can be the same one, brought from another wavevector.", "The remaining notes are on the crystal's structure and ground state.", "The ground state's moments on protactinium are the spins alone, without the orbital moments that spin–orbit coupling brings. The real moments on protactinium, and their order, may be quite different, or they may vanish.", "The ground state's band edges weren't searched for again with spin–orbit coupling, so its gap with that may be too wide."], "on_the_method": {"known_error": "We have no test on magnets or on bands as narrow as its electrons' and holes', whose masses depend strongly on the functional, and whose real carriers often hop as small polarons."}}, "run_times": {"this_property": ["r²SCAN+rVV10 single point with band energies, 5 runs (18 atoms, 100 k-points, spin-polarised): from 85 s (bands at 61 k-points) to 3.9 min (bands at 295 k-points) on 16 vCPUs, summing to 14 min.", "BoltzTraP2, band interpolation and Boltzmann transport (18 atoms, 12 bands, 459 irreducible k-points): 6 s on 4 vCPUs (AMD EPYC).", "Together these used 3.6 vCPU-hours."]}}